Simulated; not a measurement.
{"formula": "TbCu3Fe4O12", "space_group": "Im-3", "property": "altermagnetism and spin splitting", "method": {"name": "r²SCAN+U (U = 3 eV on Cu and 2.5 eV on Fe)", "program": "our DFT code", "known_error": "Its classing of a given order agreed with a second analysis for all 137 antiferromagnets in our tests, so it is as sure as the calculated order and structure."}, "notes": ["In the calculated order, spins are opposed in all of the Fe–Fe pairs at 3.68 Å and in none at 5.21 Å. The real crystal's pattern can be another.", "The class leaves out the moments of the 4f electrons that are held in the core, and so holds only while those have no order of their own.", "The remaining notes are on the crystal's structure and ground state.", "The measured crystal that matches it was made under high pressure, and may be only metastable at normal pressure.", "Tb is calculated as trivalent, with its 4f electrons held in the core, so their moment and levels are left out. Its PAW file is pslibrary's, regenerated with an added f projector that was set by agreement with VASP.", "Tb's filled 4f level can really lie above the anions' bands, and narrow the gap greatly.", "In our tests on oxides, the gap in r²SCAN with a U missed measured ones by 0.5 eV on average, and was about as often too wide as too narrow.", "r²SCAN+U can choose the wrong magnetic order, or give one to a crystal that really has none."], "values": {"is_altermagnet_without_4f_moments": false, "largest_spin_moment_within_a_sphere_without_4f_moments_μB": 3.9, "best_other_order_less_best_altermagnet_meV_per_magnetic_atom": -58}, "structure": {"cell": {"a": 7.369}, "sites": [["Tb", "2a", 0, 0, 0], ["Cu", "6b", 0, 0.5, 0.5], ["Fe", "8c", 0.25, 0.25, 0.25], ["O", "24g", 0, 0.1653, 0.3078]], "relaxed_in": "r²SCAN+U (U = 3 eV on Cu and 2.5 eV on Fe)", "starting_structure": "a measured one from the Crystallography Open Database"}, "ground_state": {"method": "r²SCAN+U", "program": "our DFT code", "energy_above_hull_meV_per_atom": 41, "magnetic_order_without_4f_moments": "antiferromagnetic"}, "notes_on_the_results": {"notes": ["It isn't an altermagnet, since a translation takes one spin's atoms to the other's, which makes the two spins' bands the same at every k-point. Of the orders that were searched, the best altermagnet lies 58 meV per Fe higher. That compares the best order of each sort on the structure and k-points of the search's rougher runs, and so leaves out what each gains by relaxing."]}}